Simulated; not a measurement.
{"formula": "NiOTe", "space_group": "P4/nmm", "property": "magnetic ground state among collinear orders", "method": {"name": "r²SCAN", "program": "dft", "known_error": "On oxides and halides that come out as metals without a U in our tests, it told rightly whether a magnet has a net moment or is an antiferromagnet in 25 of 44, and gave moments to 32 of 38 that have no magnetic order. Its competing phases and elements may have used any of our builds. Put on one zero, their energies agreed within 0.13 meV per atom in nine of ten, but about one magnetic run in fifty ended in another state."}, "notes": ["The moments are spins alone, and a site's is that within a sphere whose radius is about 0.4 of its atom's shortest bond.", "The values with spin–orbit coupling rest on a further run, with no atom moved and the spins started along c. All the others leave it out.", "Plain r²SCAN's moments in the antiferromagnetic metals that we tested were about right where the measured ones are large, but 1 to 2 μB too high where those are about 2 μB or less. Plain r²SCAN also gives moments, small or large, to many metals that have no magnetic order.", "Without a U, r²SCAN can turn an insulating oxide or halide with moments into a metal."], "caution": "Some of these results are doubtful; see the notes after them.", "structure": {"origin_choice": 2, "cell": {"a": 3.99, "c": 6.607}, "sites": [["Ni", "2c", 0.25, 0.25, 0.0514], ["O", "2a", 0.75, 0.25, 0], ["Te", "2c", 0.25, 0.25, 0.4446]], "relaxed_in": "r²SCAN", "starting_structure": "a calculated one from the Alexandria database"}, "values": {"magnetic_order": "antiferromagnetic", "kind_of_order_is_decided_in_this_method": true, "net_moment_μB_per_formula_unit": 0.0, "site_moments_μB": {"Ni": [1.42, -1.42], "O": [0.16, -0.16], "Te": [0.06, -0.06]}, "with_spin_orbit": {"sizes_of_spin_moments_μB": {"Ni": 1.37}}, "without_it_on_the_same_k_points": {"sizes_of_spin_moments_μB": {"Ni": 1.38}}, "list_of_orders": [{"order": "the ground state's order (spins opposed in none of the Ni–Ni pairs at 2.90 Å, none at 3.99 Å, all at 6.61 Å and all at 6.67 Å)", "energy_meV_per_magnetic_atom": -26}, {"order": "spins opposed in all of the Ni–Ni pairs at 2.90 Å, none at 3.99 Å, all at 6.61 Å and none at 6.67 Å", "energy_meV_per_magnetic_atom": -0.9}, {"order": "parallel spins", "energy_meV_per_magnetic_atom": 0}, {"order": "spins opposed in all of the Ni–Ni pairs at 2.90 Å, none at 3.99 Å, none at 6.61 Å and all at 6.67 Å", "energy_meV_per_magnetic_atom": 5.3}, {"order": "spins opposed in half of the Ni–Ni pairs at 2.90 Å, all at 3.99 Å, half at 6.61 Å and all at 6.67 Å", "energy_meV_per_magnetic_atom": 14.7}]}, "ground_state": {"method": "r²SCAN", "program": "dft", "energy_above_hull_meV_per_atom": 278}, "notes_on_the_results": {"notes": ["By their coarse meshes of k-points, the list's energies can be several meV off.", "Spins are parallel out to 6.35 Å, and opposed in all of the Ni–Ni pairs at 6.56 Å and in all at 6.61 Å. The pairs that O bridges at over 140° are Ni–O–Ni at 3.99 Å (161°), all parallel.", "This is the lowest state found from nine collinear starts. The list's distances and energies, per Ni, are from rougher runs with fewer k-points, on the structure relaxed from parallel spins. With the two compared states relaxed and with the full k-points, this state lies 22 meV per Ni below parallel spins. The list leaves out further states, from +17.5 up."]}}